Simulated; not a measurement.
{"formula": "C12H8Cl2N4Pd", "space_group": "P2_1/c", "property": "orbital make-up of the electronic states", "method": {"name": "r²SCAN+rVV10, with Löwdin's projections of the states", "program": "our DFT code", "known_error": "In our tests on 61 crystals, our DFT code and VASP agreed within 0.05 eV on a centre and 1 point on a share nine times in ten, but another choice of orbitals often changes a share by 10 to 60% of itself, and typically moves a centre by 0.1 eV, or by 0.3 for an early metal's d and 0.7 for a metal's p."}, "notes": ["Our DFT code projects the states on free atoms' orbitals, made orthogonal by Löwdin's method, and our own script averages over energy, so counts and shares are approximate.", "A shell's centre is the mean energy of the middle 80% of its filled states, over all its element's atoms, and its marks are the means around their 10% and 90% points. Its count includes its share of the bonds, so a formally empty shell has one too.", "What a shell has below the lowest energy that is counted, as in the 2s bands of N, O and F, is left out, so its count can be short.", "Energies are from the valence-band top, and states are counted down to −12 eV. A shell may have gaps between its marks, so its centre is a mean and needn't be a level. Weight in a distant band can pull a mark far out, and the centre too.", "The shares of the highest filled and the lowest empty state are means over any states that are degenerate with them. Those within 0.3 eV can differ, since a flatter band nearby can outweigh that state.", "The rest of the states lies in shells that aren't named, such as most elements' outer s, or in no orbital, as between the atoms. Most metals' empty p shells aren't projected on, so their neighbours' counts and shares take in part of that weight."], "caution": "The crystal's structure or ground state is in some doubt; see the notes after the results.", "structure": {"cell": {"a": 3.78, "b": 25.669, "c": 7.373, "beta": 108.25}, "sites": [["Pd", "2a", 0, 0, 0], ["C", "4e", 0.0552, 0.1566, 0.8273], ["C", "4e", 0.1062, 0.1099, 0.925], ["C", "4e", 0.2037, 0.6584, 0.8557], ["C", "4e", 0.2692, 0.7052, 0.9645], ["C", "4e", 0.3337, 0.5682, 0.8262], ["C", "4e", 0.4004, 0.6135, 0.9335], ["N", "4e", 0.0854, 0.5668, 0.6506], ["N", "4e", 0.3289, 0.7423, 0.058], ["H", "4e", 0.2147, 0.1907, 0.8907], ["H", "4e", 0.3066, 0.1055, 0.0657], ["H", "4e", 0.3959, 0.1127, 0.4257], ["H", "4e", 0.4828, 0.5326, 0.8792], ["Cl", "4e", 0.1198, 0.5428, 0.2485]], "relaxed_in": "r²SCAN+rVV10", "starting_structure": "a measured one from the Crystallography Open Database"}, "values": {"filled_shells": {"Pd 4d": {"electrons_per_atom": 8.7, "centre_eV": -1.94, "lower_mark_eV": -5.0, "upper_mark_eV": -0.4}, "C 2p": {"electrons_per_atom": 2.4, "centre_eV": -5.53, "lower_mark_eV": -9.0, "upper_mark_eV": -2.3}, "N 2p": {"electrons_per_atom": 3.3, "centre_eV": -4.64, "lower_mark_eV": -7.6, "upper_mark_eV": -2.8}, "H 1s": {"electrons_per_atom": 0.6, "centre_eV": -6.53, "lower_mark_eV": -9.4, "upper_mark_eV": -4.4}, "Cl 3p": {"electrons_per_atom": 5.5, "centre_eV": -2.12, "lower_mark_eV": -4.0, "upper_mark_eV": -0.6}}, "shares_within_0.3_eV_of_the_valence_band_top_percent": {"Pd 4d": 56, "Cl 3p": 36, "N 2p": 2, "C 2p": 1, "H 1s": 1, "the rest": 5}, "shares_within_0.3_eV_of_the_conduction_band_bottom_percent": {"C 2p": 55, "N 2p": 34, "Pd 4d": 5, "Cl 3p": 2, "the rest": 4}, "shares_of_the_highest_filled_state_percent": {"Pd 4d": 63, "Cl 3p": 26, "N 2p": 3, "C 2p": 1, "the rest": 6}, "shares_of_the_lowest_empty_state_percent": {"C 2p": 53, "N 2p": 35, "Pd 4d": 5, "Cl 3p": 2, "the rest": 5}}, "ground_state": {"method": "r²SCAN+rVV10", "program": "our DFT code", "energy_above_hull_meV_per_atom": 314, "magnetic_order": "none"}, "notes_on_the_results": {"notes": ["The remaining notes are on the crystal's structure and ground state.", "In our tests on crystals of molecules, so narrow a gap in r²SCAN+rVV10 was typically 25 to 40% narrower than HSE06's."]}, "run_times": {"this_property": ["Our DFT code, r²SCAN+rVV10 single point with density of states (54 atoms, 84 k-points, 360-point k-mesh for the density of states): 2.1 min on 16 vCPUs (AMD EPYC)."]}}